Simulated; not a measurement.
{"formula": "AgGaSe2", "space_group": "I-42d", "property": "Seebeck coefficient against doping and temperature", "of": {"carriers": "holes"}, "method": {"name": "Boltzmann equation at a constant relaxation time, on HSE06's bands with spin–orbit coupling, as our own script fitted them to its levels and r²SCAN's", "program": "The DFT code and BoltzTraP2 26.3.1", "known_error": "In our tests on 16 doped crystals with gaps under 1 eV in r²SCAN, it missed 66 measured coefficients by 20 μV/K in the median, and nine in ten by under 70."}, "notes": ["BoltzTraP2 interpolated the bands from 526 k-points that symmetry leaves distinct, and misses further points near the edges by about 1 meV.", "Each mass is that of one parabolic band with as many holes and the same conductivity or Seebeck coefficient.", "The values without an axis are for grains of all orientations side by side.", "While one sign of carrier conducts, the coefficient depends on how the relaxation time changes with energy, and not on its length. The second set of values has scattering in proportion to the density of states, which in doped crystals missed measurements by more, nearly always falling short, and sometimes had the wrong sign.", "Doping only moves the Fermi level in the static crystal's bands, which is crude at 10²¹ per cm³. Phonon drag and polarons are left out, and whether the crystal can be so doped or so heated isn't calculated.", "The remaining notes are on the crystal's structure and ground state.", "r²SCAN+rVV10 puts Cu's and Ag's filled d levels too high, so such a compound's gap is typically 0.6 to 1.1 eV too narrow, and can close."], "caution": "Some of these results are doubtful; see the notes after them.", "structure": {"cell": {"a": 5.989, "c": 10.916}, "sites": [["Ag", "4a", 0, 0, 0], ["Ga", "4b", 0, 0, 0.5], ["Se", "8d", 0.2813, 0.25, 0.125]], "relaxed_in": "r²SCAN+rVV10", "starting_structure": "a calculated one from the Open Quantum Materials Database"}, "values": {"net_doping_per_cm3": [1e+18, 1e+19, 1e+20, 1e+21], "seebeck_coefficient_microvolt_per_K": {"300 K": [430, 246, 114, 56], "600 K": [579, 385, 214, 101], "900 K": [671, 474, 287, 137]}, "seebeck_coefficient_with_scattering_by_density_of_states_microvolt_per_K": {"300 K": [340, 156, 36, 8], "600 K": [460, 266, 100, 17], "900 K": [540, 345, 162, 39]}, "seebeck_coefficient_by_axis_microvolt_per_K": {"a": {"300 K": [461, 272, 125, 54], "600 K": [598, 402, 224, 101], "900 K": [680, 483, 293, 138]}, "c": {"300 K": [400, 216, 94, 59], "600 K": [551, 357, 196, 103], "900 K": [654, 457, 275, 137]}}, "conductivity_over_relaxation_time_1e18_per_ohm_m_s": {"300 K": [0.053, 0.51, 4.1, 29], "600 K": [0.04, 0.39, 3.6, 26], "900 K": [0.032, 0.31, 3.0, 23]}, "conductivity_over_relaxation_time_by_axis_1e18_per_ohm_m_s": {"a": {"300 K": [0.04, 0.4, 4.0, 29], "600 K": [0.037, 0.36, 3.5, 27], "900 K": [0.031, 0.31, 3.0, 24]}, "c": {"300 K": [0.08, 0.72, 4.5, 27], "600 K": [0.047, 0.45, 3.7, 25], "900 K": [0.033, 0.33, 3.0, 22]}}, "undoped_seebeck_coefficient_microvolt_per_K": {"900 K": -569}, "undoped_seebeck_coefficient_with_scattering_by_density_of_states_microvolt_per_K": {"900 K": -787}, "undoped_seebeck_coefficient_by_axis_microvolt_per_K": {"a": {"900 K": -570}, "c": {"900 K": -569}}, "undoped_conductivity_over_relaxation_time_1e18_per_ohm_m_s": {"900 K": 0.00072}, "undoped_conductivity_over_relaxation_time_by_axis_1e18_per_ohm_m_s": {"a": {"900 K": 0.00071}, "c": {"900 K": 0.00075}}, "undoped_carriers_of_each_sign_per_cm3": {"900 K": 3300000000000000.0}, "fermi_level_below_the_valence_band_top_eV": {"300 K": [-0.06, 0.0, 0.1, 0.28], "600 K": [-0.2, -0.08, 0.06, 0.26], "900 K": [-0.38, -0.2, -0.01, 0.22]}, "conductivity_mass_in_electron_masses": {"300 K": [0.53, 0.56, 0.68, 0.98], "600 K": [0.71, 0.71, 0.79, 1.1], "900 K": [0.89, 0.9, 0.94, 1.2]}, "seebeck_mass_in_electron_masses": {"300 K": [0.61, 0.65, 0.91, 1.9], "600 K": [0.97, 1.0, 1.2, 1.8], "900 K": [1.3, 1.3, 1.4, 1.8]}, "highest_power_factor_over_relaxation_time_1e10_W_per_m_K2_s": {"300 K": 8.9, "600 K": 27, "900 K": 44}, "doping_at_that_power_factor_per_cm3": {"300 K": 9e+20, "600 K": 9e+20, "900 K": 1e+21}, "seebeck_coefficient_at_that_power_factor_microvolt_per_K": {"300 K": 59, "600 K": 104, "900 K": 140}, "with_a_coefficient_of_at_least_100_microvolt_per_K": {"highest_power_factor_over_relaxation_time_1e10_W_per_m_K2_s": {"300 K": 5.8}, "doping_at_that_power_factor_per_cm3": {"300 K": 1e+20}, "seebeck_coefficient_at_that_power_factor_microvolt_per_K": {"300 K": 100}}, "gap_of_these_bands_eV": 1.41}, "ground_state": {"method": "r²SCAN+rVV10", "program": "dft", "energy_above_hull_meV_per_atom": 0, "magnetic_order": "none"}, "notes_on_the_results": {"notes": ["The bands are r²SCAN's, corrected by a fit to HSE06's own levels at 39 k-points. Near the edges the fit misses a point that is left out of it by about 3 meV, on average.", "The bands have a gap of 1.41 eV, against a gap of 0.84 eV in r²SCAN with spin–orbit coupling.", "Within 0.3 eV of their top, the valence bands have maxima at Γ (one valley) and at Γ (one valley, 0.22 eV lower).", "The undoped values hang on the gap, and the coefficient above all on the assumption that electrons and holes have the same relaxation time. At 900 K they hold only for a perfect crystal, since a real one's defects can outnumber so few carriers. At 900 K the coefficient can be tens of μV/K off, since the sums count no state over 18 kT from the Fermi level. At 300 and 600 K the gap is too wide for the sums to give them.", "The highest power factor is sought among the dopings of 10¹⁷ to 10²¹ per cm³ that give the coefficient the carriers' own sign, and leave the Fermi level within 0.5 eV of the gap. At 300 K its coefficient is under 100 μV/K in size, so the carriers' own conduction of heat would leave a poor thermoelectric.", "The remaining notes are on the crystal's structure and ground state.", "The crystal's relaxation began in space group Cc with 8 atoms in the primitive cell, and ended within 0.03 Å of the higher symmetry of space group I-42d.", "An estimate puts this formula's other structure higher. It rests on a stored DFT result in the DFT code's r²SCAN+rVV10."]}, "run_times": {"this_property": ["r²SCAN single point, 2 runs (8 atoms): 10 s (60 k-points) and 26 s (200 k-points) on 4 vCPUs (AMD EPYC).", "r²SCAN single point with band energies (8 atoms, 120 k-points, bands at 172 k-points): 15 s on 16 vCPUs (AMD EPYC).", "r²SCAN single point with band energies (8 atoms, 120 k-points, bands at 5 k-points): 19 s on 4 vCPUs (AMD EPYC).", "r²SCAN+SOC single point with band energies, 8 runs (8 atoms, 5×5×5 k-mesh): from 18 s (bands at 8 k-points) to 56 s (bands at 113 k-points) on 16 vCPUs (AMD EPYC), summing to 4.8 min.", "Gaussian-process model of a hybrid's correction to the bands, 3 runs: 2 to 4 s each on 4 vCPUs (AMD EPYC), summing to 9 s.", "HSE06+SOC single point with band energies, 2 runs (8 atoms, 16 k-points, light settings): 2.0 min (bands at 13 k-points) and 2.5 min (bands at 18 k-points) on 16 vCPUs (AMD EPYC).", "BoltzTraP2, band interpolation and Boltzmann transport (8 atoms, 10 bands, 526 irreducible k-points): 26 s on 4 vCPUs (AMD EPYC).", "BoltzTraP2, band interpolation and search for valleys (8 atoms, 10 bands, 526 irreducible k-points): 24 s on 4 vCPUs (AMD EPYC).", "Together these used 2.7 vCPU-hours."]}}